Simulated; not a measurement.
{"formula": "Ca3Cr2Si3O12", "space_group": "Ia-3d", "property": "the elastic constants, and the bulk, shear and Young's moduli", "method": {"name": "small strains, starting from the crystal as relaxed in PBE+D3", "program": "our DFT code", "run_in": "PBE+D3", "as_run": ["Our DFT code strained the relaxed crystal, in PBE+D3."], "in_general": "The cell is strained slightly along each independent direction, its atoms are relaxed, and the elastic constants are read from the stresses, in the ground state's own method and magnetic order. The moduli are Hill's means for a dense polycrystal at 0 K. They say how a perfect crystal gives at first, and nothing of when it yields or breaks. Our DFT code, VASP or ABINIT gives the forces and stresses, and our own scripts fit the constants to them. Outside our DFT code they also relax the atoms, and they correct VASP's stress for its cutoff."}, "notes": ["Our DFT code strained the relaxed crystal, in PBE+D3."], "structure": {"cell": {"a": 12.023}, "sites": [["Ca", "24c", 0.125, 0, 0.25], ["Cr", "16a", 0, 0, 0], ["Si", "24d", 0.375, 0, 0.25], ["O", "96h", 0.0388, 0.0483, 0.6542]], "relaxed_in": "PBE+D3", "starting_structure": "a measured one from the Crystallography Open Database"}, "values": {"bulk_modulus_in_GPa": 151, "shear_modulus_in_GPa": 88, "Young's_modulus_in_GPa": 221}, "notes_on_the_results": {"notes": ["Elastic constants in GPa (atoms relaxed under strains of about 1%): C₁₁ = 289, C₁₂ = 82.7, C₄₄ = 79.1.", "A polycrystal, by Hill's mean: bulk modulus 151 GPa, shear modulus 88.0 GPa, Young's modulus 221 GPa, Poisson's ratio 0.26."]}, "run_times": {"this_calculation": ["Our DFT code, PBE+D3 relaxation in a fixed cell for the elastic constants, 3 runs (80 atoms, 3×3×3 k-mesh, spin-polarised): from 35 s (3 steps) to 99 s (5 steps) on 16 vCPUs (AMD EPYC), summing to 3.5 min."]}}